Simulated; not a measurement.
{"formula": "MgZnTe2", "space_group": "P3m1", "property": "refractive index and optical absorption", "method": {"name": "r²SCAN+rVV10 by independent particles, moved to HSE06's gap, without excitons, local fields, phonons or spin–orbit coupling", "program": "dft", "known_error": "In our tests on 54 crystals with direct gaps over 1.2 eV, it missed the refractive index measured below the gap by 3% on average, while Abbe numbers were about a quarter too high, and absorption near the edge was often only half the measured."}, "notes": ["If p, d or f levels of Te form a band edge, spin–orbit coupling mixes them, which can shrink the spread between polarisations.", "The onsets share the error of HSE06's gap. In our tests on 150 semiconductors to which it gave 1 to 4 eV, HSE06 missed the measured gap by 0.3 eV on average, and was up to about 1 eV too narrow in ionic ones.", "The remaining notes are on the crystal's structure and ground state.", "The gap in r²SCAN+rVV10 is typically 20 to 30% too narrow, by our tests.", "With spin–orbit coupling a gap in r²SCAN+rVV10 is usually too narrow, so it needn't be nearer the real one than the gap without."], "caution": "Some of these results are doubtful; see the notes after them.", "values": {"refractive_index_at_long_wavelengths": 2.49, "electronic_permittivity": 6.19, "refractive_index_at_589_nm": 2.71, "refractive_index_at_589_nm_by_polarisation": {"across c": 2.72, "along c": 2.68}, "birefringence_at_long_wavelengths": 0.009, "birefringence_at_589_nm": 0.046, "abbe_number": null, "onset_of_direct_absorption_at_1_per_μm_eV": 2.35, "onset_above_band_gap_eV": 0.06, "onset_of_direct_absorption_at_10_per_μm_eV": 3.47, "direct_absorption_at_589_nm_per_μm": 0, "efficiency_of_an_ideal_solar_cell_0.5_μm_thick_by_direct_absorption_percent": 14.7}, "structure": {"cell": {"a": 4.411, "c": 7.3}, "sites": [["Mg", "1a", 0, 0, 0], ["Zn", "1b", "1/3", "2/3", 0.4986], ["Te", "1a", 0, 0, 0.3829], ["Te", "1b", "1/3", "2/3", 0.8605]], "relaxed_in": "r²SCAN+rVV10", "starting_structure": "a calculated one from the Alexandria database"}, "ground_state": {"method": "r²SCAN+rVV10", "program": "dft", "energy_above_hull_meV_per_atom": 27, "magnetic_order": "none"}, "notes_on_the_results": {"notes": ["Every transition is moved up by 0.45 eV, which makes the least direct gap 2.29 eV, as in HSE06. That is also its band gap.", "The transition across r²SCAN+rVV10's least direct gap, at Γ, is allowed: its Kane energy 2|p|²/m is 6.25 eV, as a mean over polarisations (9.4 across c and 0.00 along c). That is summed over the 2 transitions within about 0.03 eV of the lowest. Another strong transition lies only 0.13 eV higher, and isn't counted.", "Some polarisation reaches 1 per μm at 2.32 eV, and at 2.47 eV all of them do, a spread of 0.15 eV. By axis, it is first reached at 2.32 eV across c and 2.47 eV along c.", "Up to 9 eV, the mean ε₂, smoothed, has peaks of 12 at 5.0 eV and 12 at 6.2 eV.", "The mean index rises by 0.1979 from 656 to 486 nm, for an Abbe number of 8.6, which doesn't count, since the crystal absorbs at or near those wavelengths.", "Sunlight (AM1.5G) offers 9.1 mA/cm² above the band gap of 2.29 eV, of which a film 500 nm thick on a mirror, with no reflection at its front, absorbs 8.1. With only the radiative loss of a perfect absorber with that gap, a film's efficiency would be 14.7%.", "Spin–orbit coupling, which is left out, narrows the least direct gap by 0.30 eV, and may move the onsets by as much. The absorption at 589 nm could then be much stronger. A solar cell's efficiency could be far from this one.", "The remaining notes are on the crystal's structure and ground state.", "Another structure of this formula, one from Alexandria in space group I-42d, lies 11 meV per atom below the crystal."]}, "run_times": {"this_property": ["HSE06 single point with band energies (4 atoms, 100 k-points, bands at 1 k-point): 12 s on 16 vCPUs (AMD EPYC).", "r²SCAN+rVV10 single point with independent-particle optics, 2 runs (4 atoms, 196 k-points): 17 s (1 k-point for the optics, 9 empty bands) and 6.8 min (23 empty bands) on 4 vCPUs (AMD EPYC).", "Together these used 32 vCPU-minutes."]}}